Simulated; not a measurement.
{"formula": "La5Al4", "space_group": "C2/m", "property": "optical response and colour of a metal", "method": {"name": "r²SCAN", "program": "dft", "known_error": "In our tests on 21 metals, its reflectance near 633 nm missed the measured one by 4 percentage points in the median, but by 19 to 28 in copper, TiN and AuAl₂, and in an earlier test by 38 in VN."}, "notes": ["The spectrum is that of independent particles, without local fields or spin–orbit coupling. The free electrons' damping isn't calculated, but taken as 0.1 eV. The transitions between bands are smeared by 0.1 eV, and their lifetimes, which would smooth peaks and dips, are left out.", "A reflectance is a flat surface's at normal incidence, and the colour is that of its mirror reflection in daylight. They and ε are means over polarisations. The film is free-standing and has that mean ε, and the sunlight is AM1.5G. The sphere is far smaller than the wavelength, and a value for a range is a mean over photon energy.", "r²SCAN misplaces the f levels of La, so the transitions from or to them are unreliable.", "The lowest plasmon is taken as the first energy at which ε₁ rises through zero with an ε₂ under 2, or under 5 if that zero is sharp. The strongest peak of energy loss can lie far higher. Over 8 eV ε₁ often grazes zero, so the plasmon can be many eV wide, and another zero could have counted. Its energy hasn't been tested against measurement."], "structure": {"cell": {"a": 10.777, "b": 5.148, "c": 10.175, "beta": 115.42}, "sites": [["La", "2a", 0, 0, 0], ["La", "4i", 0.3064, 0, 0.4217], ["La", "4i", 0.4061, 0, 0.1634], ["Al", "4i", 0.0172, 0, 0.6351], ["Al", "4i", 0.2812, 0, 0.8098]], "relaxed_in": "r²SCAN", "starting_structure": "a calculated one from the Alexandria database"}, "values": {"unscreened_plasma_energy_of_free_electrons_eV": 2.57, "least_unscreened_plasma_energy_over_polarisations_eV": 2.25, "polarisation_of_plasmon_and_onset": "in the direction in which the crystal conducts best", "lowest_plasmon_eV": 11.81, "interband_onset_eV": null, "reflectance_percent": {"450 nm": 60, "550 nm": 60, "633 nm": 60, "650 nm": 60}, "permittivity_at_633_nm": {"ε1": -4.5, "ε2": 23}, "interband_ε2": {"0.5 eV": 77, "0.75 eV": 54, "1 eV": 41, "1.25 eV": 36, "1.5 eV": 32, "2 eV": 22, "3 eV": 11, "5 eV": 6.5}, "plasmonic_quality_−ε1/ε2_at_633_nm": 0.2, "colour_CIELAB": {"L*": 82, "a*": 0, "b*": 0, "C*": 0}, "sunlight_absorbed_by_an_opaque_piece_percent": 38, "daylight_through_a_10_nm_film_percent": 21, "width_of_hyperbolic_range_eV": 0.0, "absorption_of_a_small_sphere_in_water_um2_per_um3": {"400 to 700 nm": 16, "700 to 1350 nm": 4.3}, "mean_interband_ε2_from_800_to_2500_nm": 45}, "ground_state": {"method": "r²SCAN", "program": "dft", "energy_above_hull_meV_per_atom": 39, "magnetic_order": "none"}, "notes_on_the_results": {"notes": ["The free electrons' plasma energy is 2.57 eV (2.7 along b, 2.7 at 40° from a and 2.2 at 14° from c). The plasmon is given for light polarised in the direction in which the crystal conducts best. That polarisation's ε₁ first rises through zero at 0.86 eV, but with an ε₂ of 36 that is too damped to count as a plasmon. The lowest zero that is sharp, or has little loss, is the plasmon at 11.81 eV.", "For light polarised in the direction in which the crystal conducts best, the ε₂ of the transitions between bands is already over 1 at 0.3 eV, the lowest energy that is looked at, so no onset is given. A clear window, in which it stays under 1 just above the plasmon, is looked for only where the plasmon lies under 5 eV.", "At 633 nm, depending on the polarisation, the reflectance runs from 59 to 62%, a contrast of 3 points.", "The absorption of a small sphere of it in water has no strong, clear peak between 0.5 and 5 eV, but rises to 76 μm² per μm³ by 5 eV. The sphere's plasmon needs ε₁ near −3.5 and a small ε₂.", "From 0.3 eV, the lowest energy that is looked at, to 1.61 eV, ε₁ is negative for one polarisation and positive for another. But to count as hyperbolic it has to be larger in size than ε₂ in both, and no such range is 0.05 eV wide. Within that stretch it comes nearest at 1.40 eV, where ε is −7.7 + 37i at 23° from a and 6.4 + 31i along b."]}, "run_times": {"this_property": ["r²SCAN single point with independent-particle optics (9 atoms, 240 k-points, 120-point k-mesh for the optics, 164 bands, k·p interpolation between the k-points): 2.2 min on 4 vCPUs (AMD EPYC)."]}}